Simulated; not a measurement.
{"what": "The passage of one Sr atom through monolayer h-BN with a single B vacancy whose 3 rim atoms are replaced by O.", "series": ["Metals through monolayer h-BN with a single B vacancy whose 3 rim atoms are replaced by O (the metal changes)", "Sr through openings in monolayer h-BN (the opening changes)"], "method": "Plane-wave PAW DFT in our DFT code, with a smooth cutoff about 540 eV, Gaussian smearing of 0.01 eV, a dipole correction and a search for lower electronic states at each minimum and top. Structures, and every value that names no other method, are from r²SCAN+rVV10 on Γ alone, at its own lattice constant. The values of HSE06+rVV10, rev-vdW-DF2, RPBE are single points at those structures, and not their own minima or saddles. HSE06's rVV10 has our DFT code's own fitted damping. RPBE has no dispersion. The periodic cell is neutral, with one guest, and the sheet free-standing, with no substrate, metal film or field. Energies are static, with no zero-point or thermal terms, and with collinear spin and no spin–orbit coupling.", "search": "The learned potential PET-MAD-S 1.6 proposed the structures: it dropped the atom on up to ten spots of each face (or of one, where they're alike) and put it at 16 random places in the sheet, all within 2.3 Å of the defect's middle, and relaxed 11 ways through, of which 3 had their minima relaxed in DFT. The minima and tops given here were then relaxed in r²SCAN+rVV10, with every atom free and the cell fixed, the tops by a climbing elastic band. The atom was also dropped into the widest channel in r²SCAN+rVV10 itself. The path is the lowest over all those hops, which may be joined through copies by symmetry. Hops that looked far lower than the highest weren't climbed. No path was tried on which the atom stays behind in place of one of the sheet's, so a lower route may exist.", "lab_check": "The barriers are unchecked, as we found no measured one for a metal's passage through a known opening. Against related measurements, mostly on supported sheets or bulk crystals, r²SCAN+rVV10 missed two of our marks. Taking a top under the free atom's energy plus 0.3 eV as passable, it gave 4 of 5 reported outcomes (3 of them inferred with DFT's help), but not the only one that was blocked, Au at bilayer silica. For K on graphene it gave a binding 46% (0.46 eV) stronger, and a height just over 7% lower, than those on graphite, against marks of 25% and 7%. It met our marks on 6 bond lengths in graphene's holes (1.2% off on average; 4 are EXAFS fits of N-doped carbon powders) and on adatoms' sites and magnetism (5 of 6 right, but not Co's site).", "known_errors": "The search can miss a lower path or minimum. A second one, with other random starts and twice the effort, moved 5 of 58 random cases' barriers by over 0.1 eV: one down by 0.4 eV (53%), and four up by 8 to 14%. Another learned potential led DFT to a barrier over 0.1 eV lower in 2 of 27 (by 4 to 5%), and to such a deeper minimum in 1 of 28 (by 7% of its binding). Cells about twice as large moved 10 barriers by 0.05 eV on average (1.5% of their mean, but 45% of the smallest), and their binding energies by up to 7%, though the cases that depend most on the k-mesh weren't among them. In 4 cases VASP, on the same structures, differed by up to 0.02 eV in the barrier (at most 8%) and up to 0.13 eV in the binding energy (29% of that one).", "definitions": "A minimum counts if the guest has pulled none of the sheet's atoms from its place and lies within 3.1 Å of the defect's axis, or else only where no other was found. A landing is the lowest such one that an atom dropped from that side relaxed into, which can lie within the sheet, or at which the proposed paths stopped at over 0.5 Å from the middle on that side, if the way from there has the same top. A barrier is the path's top over that landing, so it leaves out the energy to get away again afterwards. The binding energy is the free atom's and the empty sheet's, less that of the deepest minimum that counts, which needn't lie on the path. A height is over the sheet's middle plane, as that lies about the atom. The solid metal is fcc Sr.", "empty_sheet": {"cell": "O3B35N33", "unstrained_lattice_constant_A": 2.499, "faces_are_alike": true, "widest_straight_channel_radius_to_the_nuclei_A": 1.54, "buckling_A": 0.01, "cell_moment_muB": {"r²SCAN+rVV10": 0.0, "HSE06+rVV10": 0.0, "rev-vdW-DF2": 0.0, "RPBE": 0.0}, "highest_filled_and_lowest_empty_level_from_the_upper_vacuum_eV": {"r²SCAN+rVV10": [-6.14, -0.83], "HSE06+rVV10": [-6.69, -1.02]}, "about": "This is the lowest form that was found from starts near the plain cut. One whose atoms have hopped to other sites could be lower.", "largest_move_as_the_opening_relaxed_A": 0.1}, "free_atom_moment_muB": {"r²SCAN+rVV10": 0.0, "HSE06+rVV10": 0.0, "rev-vdW-DF2": 0.0, "RPBE": 0.0}, "energies": {"barrier_from_above_eV": {"r²SCAN+rVV10": 3.86, "HSE06+rVV10": 4.15, "rev-vdW-DF2": 3.89, "RPBE": 3.59}, "binding_energy_eV": {"r²SCAN+rVV10": 0.73, "HSE06+rVV10": 0.6, "rev-vdW-DF2": 0.62, "RPBE": -0.04}, "top_over_the_free_atom_eV": {"r²SCAN+rVV10": 3.13, "HSE06+rVV10": 3.54, "rev-vdW-DF2": 3.27, "RPBE": 3.63}, "deepest_minimum_over_the_solid_metal_eV": {"r²SCAN+rVV10": 1.25}, "top_over_the_solid_metal_eV": {"r²SCAN+rVV10": 5.11}, "deepest_minimum_over_an_adatom_on_the_perfect_sheet_eV": {"r²SCAN+rVV10": -0.5, "HSE06+rVV10": -0.37, "rev-vdW-DF2": -0.4, "RPBE": -0.09}, "top_over_an_adatom_on_the_perfect_sheet_eV": {"r²SCAN+rVV10": 3.36, "HSE06+rVV10": 3.78, "rev-vdW-DF2": 3.49, "RPBE": 3.5}}, "agreement": {"barrier_from_above": "The 4 functionals span 0.56 eV (15% of r²SCAN+rVV10's value), and agree on the sign.", "binding_energy": "The 4 functionals span 0.77 eV (105% of r²SCAN+rVV10's value), and differ in sign.", "top_over_the_free_atom": "The 4 functionals span 0.50 eV (16% of r²SCAN+rVV10's value), and agree on the sign."}, "rates": {"about": "log₁₀ of the passages a second of an atom at the upper landing, by Arrhenius's law with an assumed, and not calculated, attempt frequency of 10¹³ per second. It leaves out getting away on the far side, and the atom's leaving by easier ways.", "at_100_C": {"r²SCAN+rVV10": -39.1, "HSE06+rVV10": -43.1, "rev-vdW-DF2": -39.5, "RPBE": -35.5, "spread_in_decades": 7.6}, "at_400_C": {"r²SCAN+rVV10": -15.9, "HSE06+rVV10": -18.1, "rev-vdW-DF2": -16.1, "RPBE": -13.9, "spread_in_decades": 4.2}}, "landing_from_above": {"height_A": 2.31, "nearest_neighbours_A": {"O": [2.7, 2.71, 2.71]}, "guest_hirshfeld_moment_muB": 0.0, "guest_bader_charge_e": 0.34, "largest_move_of_a_sheet_atom_A": 0.2, "cell_moment_muB": {"r²SCAN+rVV10": 0.0, "HSE06+rVV10": 0.0, "rev-vdW-DF2": 0.0, "RPBE": 0.0}, "highest_filled_and_lowest_empty_level_from_the_upper_vacuum_eV": {"r²SCAN+rVV10": [-2.98, -1.76], "HSE06+rVV10": [-3.1, -1.81]}}, "top_of_the_path": {"height_A": -0.41, "nearest_neighbours_A": {"O": [2.33, 2.35, 2.39], "B": [2.37, 2.41, 2.84, 2.87], "N": [2.67, 2.73]}, "guest_hirshfeld_moment_muB": 0.09, "guest_bader_charge_e": 1.53, "sheet_bonds_opened": ["B–O from 1.37 to 3.89 Å"], "largest_move_of_a_sheet_atom_A": 2.1, "cell_moment_muB": {"r²SCAN+rVV10": 0.0, "HSE06+rVV10": 0.0, "rev-vdW-DF2": 0.0, "RPBE": 0.0}, "highest_filled_and_lowest_empty_level_from_the_upper_vacuum_eV": {"r²SCAN+rVV10": [-3.62, -1.6], "HSE06+rVV10": [-3.97, -1.49]}, "energy_of_bending_the_sheet_alone_eV": 8.82}, "path": {"about": "From above to below, in r²SCAN+rVV10. Energies count from the landing from above, and the images' include the smearing's entropy.", "steps": [{"minimum_eV": 0.0, "height_A": 2.31, "nearest_neighbours_A": {"O": [2.7, 2.71, 2.71]}}, {"hop": "climbed", "top_eV": 3.86, "images_height_A": [2.31, 2.08, 1.66, 1.61, 1.14, -0.41, -1.69, -2.18, -2.31], "images_eV": [0.0, 2.24, 1.3, 1.35, 2.31, 3.88, 2.31, 0.38, 0.0], "images_cell_moment_muB": [0, 0, 0, 0, 0, 0, 0, 0, 0], "its_dips_relaxed": [{"minimum_eV": 1.25, "height_A": 1.68, "nearest_neighbours_A": {"O": [2.18, 2.52, 2.55], "B": [2.7, 2.79]}}]}, {"minimum_eV": 0.0, "height_A": -2.31, "nearest_neighbours_A": {"O": [2.7, 2.71, 2.71]}}], "crosses_this_far_from_the_axis_A": 1.0, "higher_paths_tops_eV": [5.93]}, "structures": {"about": "Cartesian positions in Å, from r²SCAN+rVV10, of the guest and of 24 of the sheet's atoms about its way.", "cell": [[14.996, 0.0, 0.0], [-7.498, 12.987, 0.0], [0.0, 0.0, 14.0]], "empty": ["O 1.34 -0.77 0.00", "B -1.22 2.17 0.00", "O 0.00 1.54 0.00", "N -1.25 3.62 0.00", "B 1.27 -2.14 0.00", "N 2.51 -2.89 0.00", "B 2.49 -0.03 0.00", "N 3.76 -0.73 0.00", "B 1.22 2.17 0.00", "N 2.46 1.42 0.00", "N 1.25 3.62 0.00", "B 3.76 -2.17 0.00", "B -5.00 0.00 0.00", "N -3.76 -0.73 0.00", "B -2.50 -4.33 0.00", "B -3.76 -2.17 0.00", "N -2.51 -2.89 0.00", "B -2.49 -0.03 0.00", "O -1.34 -0.77 0.00", "B -3.72 2.15 0.00", "N -2.46 1.42 0.00", "B 0.00 -4.30 0.00", "B -1.27 -2.14 0.00", "N 0.00 -2.84 0.00"], "landing_from_above": ["Sr 0.00 0.00 2.42", "O 1.34 -0.77 0.20", "B -1.23 2.19 0.09", "O 0.00 1.54 0.20", "N -1.25 3.62 -0.01", "B 1.28 -2.16 0.08", "N 2.51 -2.89 -0.02", "B 2.51 -0.03 0.08", "N 3.76 -0.73 -0.02", "B 1.23 2.19 0.09", "N 2.46 1.42 0.07", "N 1.25 3.62 -0.01", "B 3.76 -2.17 -0.02", "B -5.00 0.00 -0.02", "N -3.76 -0.73 -0.01", "B -2.50 -4.33 -0.02", "B -3.76 -2.17 -0.02", "N -2.51 -2.89 -0.01", "B -2.51 -0.03 0.09", "O -1.34 -0.77 0.20", "B -3.73 2.15 0.02", "N -2.46 1.42 0.07", "B 0.00 -4.31 0.02", "B -1.28 -2.16 0.08", "N 0.00 -2.84 0.07"], "top_of_the_path": ["Sr -0.84 -0.49 -0.13", "O 1.40 -0.82 -0.68", "B -1.28 2.24 0.64", "O 0.00 1.60 0.55", "N -1.25 3.66 0.43", "B 1.31 -2.25 -0.70", "N 2.55 -2.93 -0.48", "B 2.52 -0.05 -0.33", "N 3.77 -0.74 -0.29", "B 1.23 2.19 0.24", "N 2.42 1.39 -0.05", "N 1.26 3.62 0.22", "B 3.78 -2.19 -0.34", "B -4.98 0.00 0.16", "N -3.74 -0.71 0.32", "B -2.47 -4.32 -0.20", "B -3.69 -2.14 -0.04", "N -2.47 -2.88 -0.40", "B -2.78 0.04 1.21", "O -1.94 -0.54 1.99", "B -3.75 2.19 0.40", "N -2.52 1.49 0.72", "B 0.03 -4.35 -0.42", "B -1.37 -2.46 -1.34", "N 0.03 -2.93 -0.77"]}, "run_times": ["relaxation with r²SCAN+rVV10 in our DFT code (2 atoms): 4 s on 8 vCPUs (AMD EPYC).", "starting structures, relaxed by the learned potential PET-MAD-S 1.6 (71 atoms): 59 s on 4 vCPUs (AMD EPYC).", "r²SCAN+rVV10 relaxations in our DFT code, with searches for lower electronic states, 8 runs (71 to 72 atoms): 30 to 153 s each on 16 vCPUs (AMD EPYC, Intel Xeon).", "a search for resting places and paths, by the learned potential PET-MAD-S 1.6 (72 atoms): 434 s on 8 vCPUs (Intel Xeon).", "r²SCAN+rVV10 climbing elastic band in our DFT code, with a search for lower electronic states at its top, 3 runs (72 atoms): 275 to 1,190 s each on 16 vCPUs (AMD EPYC, Intel Xeon).", "single points in our DFT code, with searches for lower electronic states, by r²SCAN+rVV10, rev-vdW-DF2, RPBE, 4 runs (1 to 72 atoms): 58 to 389 s each on 16 vCPUs (AMD EPYC, Intel Xeon).", "HSE06+rVV10 single point in our DFT code, started from r²SCAN+rVV10's, with searches for lower electronic states, 3 runs (1 to 72 atoms): 23 to 28 s each on one H100.", "single points in our DFT code, with searches for lower electronic states, by r²SCAN+rVV10 (71 atoms): 127 s on 16 vCPUs (AMD EPYC).", "HSE06+rVV10 single point in our DFT code, started from r²SCAN+rVV10's, with searches for lower electronic states (71 atoms): 20 s on one H200.", "r²SCAN+rVV10 relaxation of the solid metal in our DFT code (1 atoms): 98 s on 8 vCPUs (Intel Xeon)."]}